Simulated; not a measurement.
{"step": "Al(CH3CH(CH2)CH3)* → Al* + CH3CH(CH2)CH3*", "abbreviations": {"CH3CH(CH2)CH3": "isobutyl, C4H9"}, "face": "γ-TiAl(110)", "about": "Part of a network of reactions for the thermal atomic layer deposition of TiAl on itself. The slab was cut from the crystal at rev-vdW-DF2's lattice (a = 2.808, c = 4.064 Å), and is 8.4 Å thick, with its lowest 57% of atoms held and Al outermost. Its indices are those of the usual four-atom cell, whose a is √2 times that one. In rev-vdW-DF2 it had the lowest surface energy, by only 1 to 3%, of 8 endings of 5 low-index faces that aren't polar, each in its smallest cell, at chemical potentials midway between those of the film's equilibria with its two neighbouring solids. In rev-vdW-DF2's tests of this slab with Cl, CO and an adatom, a finer k-mesh than the energies' moved an energy of adsorption by up to 0.02 eV (1.3%), a wider cell (where the site was the same) by 0.02 eV (1.4%), and more held layers by 0.09 eV (6.0%), where the percentages are of those energies' mean size. The film is taken to be this form of the crystal, though it may grow in another, or be amorphous. The clean slab has no moment in rev-vdW-DF2, but r²SCAN+rVV10 has a magnetic state that is 5 meV an atom lower, which isn't used.", "method": "Plane-wave PAW DFT in our DFT code. rev-vdW-DF2 made the structures and vibrations, from starts that learned potentials proposed, and r²SCAN+rVV10, optB88-vdW and RPBE are single points on those structures. optB88-vdW is close kin to rev-vdW-DF2, so their agreement shows little, and RPBE has no dispersion, so it binds large fragments too weakly. A star marks what is adsorbed. Each fragment is alone in its cell on a clean face, where a film that grows is crowded and rough. Energies are electronic, with no zero-point energy unless they say so. The slab is Al48Ti36, with its lowest 48 atoms held, in a cell of 1.37 nm² by 27.5 Å, with a dipole correction. Its k-mesh is 2×2 shifted for structures and 3×3 for energies, which are extrapolated from a Gaussian smearing of 0.2 eV. Each energy had a search for lower electronic states. rev-vdW-DF2's also tested for a magnet, and the other methods have spin only where it found one. Wavenumbers are with the slab held still, so by the reduced mass the stretch of a bond to one of its atoms is too low, by up to about half where that atom is much the lighter. Reactants and products are each at their lowest found, and apart, from runs that aren't among those timed here. Atoms count as bonded within 1.22 times the sum of their covalent radii plus 0.1 Å, and hollows of different stacking aren't told apart.", "search": "The learned potential PET-MAD began 18 scans and 40 guesses with the bonds half made, and refined the lowest, which it also tried at 24 other places. Another learned potential climbed from 32 copies of the lowest tops. DFT tried 4 of the lowest paths, and a lower one may exist. Moves between sites and conformers are taken to be faster than the step. One calculator jumped between all these structures, which is the likely cause of any warning on its trajectory's energy.", "known_errors": ["Against 15 barriers of small molecules on Ru, Rh, Ir and NiAl, derived from measurements (three are those of functionals that match molecular beams, one of them RPBE), the mean absolute error was 0.41 eV (46% of the mean size) in rev-vdW-DF2, 0.50 (55%) in r²SCAN+rVV10, 0.35 (39%) in optB88-vdW and 0.16 (18%) in RPBE. On average rev-vdW-DF2 put the 7 from the gas 0.56 eV (77%) too low, the 5 splittings on the surface 0.29 eV (31%) too low and the 3 recombinations 0.28 eV (22%) too high. In rev-vdW-DF2, 29 differences between them of over 0.2 eV (0.87 on average) were 58% off, and 86% had the right sign. So rev-vdW-DF2 missed our pass mark (0.2 eV and 25%, with differences under 50% off and 85% right in sign). RPBE met it. Trends between faces are barely tested. No measured case had a halogen, a precursor or a large ligand, or was on Mo or a silicide.", "In all 26 whole reactions that were checked against tabulated enthalpies (of metal halides, carbonyls and RuO₄), all four methods put the way from the gaseous precursor to the film too far uphill, by a mean 1.6 to 1.9 eV a molecule (47% to 57% of the mean size). Their spread doesn't show this error, and how it's shared among the steps is unknown.", "A random 162 steps were searched again on PET-MAD alone, about three times as hard and from another seed. In rev-vdW-DF2 its top was over 0.1 eV lower (about 14% of a typical barrier) in 24, and that much higher in 11. Only 10 of the lower ones were converged saddles that lead to the products, and those were at most 0.5 eV lower.", "As a test of the program alone, VASP made r²SCAN+rVV10 single points on the same structures for 1099 steps of smaller fragments without spin. Its barriers differed from our DFT code's by a mean 0.004 eV (0.6% of their mean size), and by at most 0.03."], "outcome": "The top is a saddle that was converged on DFT's forces, with a negative curvature along its mode. DFT relaxations from its two sides gave the structures before and after it. Those could stop at 0.05 eV/Å, so either may be a shelf and no true minimum.", "top_above_the_reactants_eV": {"rev-vdW-DF2": 1.23, "r²SCAN+rVV10": 1.4, "optB88-vdW": 1.24, "RPBE": 1.33, "range": "0.17 eV, 13% of their mean size (0.17 eV without RPBE)"}, "reaction_energy_eV": {"rev-vdW-DF2": 1.09, "r²SCAN+rVV10": 1.28, "optB88-vdW": 1.06, "RPBE": 1.12, "range": "0.22 eV, 19% of their mean size (0.22 eV without RPBE)", "signs": "agree"}, "rates": {"about": "By transition-state theory, at kT/h over the highest in free energy of the top and the two sides, with no tunnelling, diffusion or count of equivalent paths. Where two fragments meet, a constant is per site, and is to be multiplied by both coverages. The adsorbate's atoms vibrate harmonically on a rigid slab, with imaginary modes and those under 50 cm⁻¹ raised to that, which understates the entropy of what is loosely bound.", "°C": [200, 300, 400], "forward": {"rev-vdW-DF2_zero_point_change_to_the_top_eV": -0.04, "rev-vdW-DF2_prefactor_over_the_top_at_300_°C_per_s": "3.8e+12", "log10_rate_constant_per_s": {"rev-vdW-DF2": [-0.1, 2.2, 3.8], "r²SCAN+rVV10": [-1.9, 0.7, 2.5], "optB88-vdW": [-0.2, 2.1, 3.7], "RPBE": [-1.2, 1.3, 3.0], "range": [1.8, 1.5, 1.3], "range_without_RPBE": [1.8, 1.5, 1.3]}}, "backward": {"rev-vdW-DF2_zero_point_change_to_the_top_eV": -0.01, "rev-vdW-DF2_prefactor_over_the_top_at_300_°C_per_s": "2.1e+12", "log10_rate_constant_per_s": {"rev-vdW-DF2": [10.9, 11.2, 11.4], "r²SCAN+rVV10": [11.1, 11.3, 11.5], "optB88-vdW": [10.6, 10.9, 11.1], "RPBE": [10.2, 10.6, 10.8], "range": [0.9, 0.7, 0.7], "range_without_RPBE": [0.5, 0.4, 0.4]}}}, "in_rev-vdW-DF2": {"apart": {"Al(CH3CH(CH2)CH3)*": "Al to 4 Al and 1 Ti", "Al*": "Al to 4 Al and 1 Ti", "CH3CH(CH2)CH3*": "C to 1 Al"}, "along_the_path": {"before": {"eV_against_the_top_on_the_structures_mesh": -1.15, "parting_Al1–C2_Å": 1.99, "bonded": "Al to 4 Al and 1 Ti"}, "top": {"eV_against_the_top_on_the_structures_mesh": 0.0, "parting_Al1–C2_Å": 2.68, "bonded": "Al to 4 Al and 1 Ti; C to 1 Al"}, "after": {"eV_against_the_top_on_the_structures_mesh": -0.12, "parting_Al1–C2_Å": 3.57, "bonded": "Al to 3 Al and 2 Ti; C to 1 Al"}}, "at_the_top": {"bonds_to_the_slab_Å": {"Al1–Ti(s)": [2.57], "Al1–Al(s)": [2.68, 2.7, 2.86, 2.92], "C2–Al(s)": [2.09]}, "own_bonds_Å": {"C2–C5": 1.54, "C5–C7": 1.53, "C5–C11": 1.53}, "bader_charge_e": -0.9, "bader_charges_e": {"Al1": -0.11, "C2": -0.71, "C5": 0.07, "C7": 0.01, "C11": 0.02}, "work_function_eV": {"clean": 4.29, "with_it": 4.16}, "d_band_centre_of_the_bonded_atoms_when_clean_eV": 1.13, "largest_move_of_a_slab_atom_Å": 0.4, "wavenumbers_cm-1": "104i 37 40 56 101 133 199 218 230 236 279 360 392 521 524 799 895 929 938 964 1035 1131 1154 1170 1283 1294 1344 1361 1374 1429 1434 1446 1451 2767 2828 2868 2914 2928 2976 2990 2995 2996", "structure_Å": "Al1 0.00 0.00 1.13; C2 1.99 -1.28 2.39; H3 2.68 -2.13 2.59; H4 1.00 -1.69 2.68; C5 2.37 -0.12 3.33; H6 1.84 0.80 2.99; C7 3.86 0.18 3.28; H8 4.44 -0.70 3.61; H9 4.13 1.03 3.93; H10 4.19 0.42 2.25; C11 1.91 -0.39 4.77; H12 0.83 -0.56 4.82; H13 2.16 0.45 5.44; H14 2.41 -1.29 5.16; Ti(s) 0.13 0.22 -1.42; Al(s) 2.29 -1.19 0.32; Al(s) -2.14 -1.18 0.05; Al(s) 2.12 1.63 -0.03; Al(s) -2.09 1.59 0.00"}}, "run_times": ["a search for a fragment's poses with the learned potential PET-MAD (98 atoms): 730 s on 16 vCPUs (Intel Xeon).", "a search for a step's saddles with the learned potential PET-MAD (98 atoms): 968 s on 16 vCPUs (AMD EPYC).", "rev-vdW-DF2 search for a saddle and its ends in our DFT code, with the learned potential PET-MAD choosing the steps, 2 runs (98 atoms): 522 to 1,109 s each on 16 vCPUs (AMD EPYC).", "rev-vdW-DF2 relaxation of a slab in our DFT code (84 atoms): 24 s on 16 vCPUs (AMD EPYC).", "rev-vdW-DF2 single point on a slab in our DFT code, with a search for lower electronic states, 3 runs (84 to 98 atoms): 22 to 622 s each on 16 vCPUs (AMD EPYC).", "r²SCAN+rVV10 single point on a slab in our DFT code, with a search for lower electronic states, 2 runs (84 to 98 atoms): 122 to 251 s each on 16 vCPUs (AMD EPYC, Intel Xeon).", "optB88-vdW single point on a slab in our DFT code, with a search for lower electronic states, 2 runs (84 to 98 atoms): 37 to 54 s each on 16 vCPUs (AMD EPYC).", "RPBE single point on a slab in our DFT code, with a search for lower electronic states, 2 runs (84 to 98 atoms): 27 to 43 s each on 16 vCPUs (AMD EPYC).", "searches for saddles and their ends with a learned potential, and not DFT (98 atoms): 23 s on one shared H100.", "rev-vdW-DF2 force constants of an adsorbate by finite differences in our DFT code, 3 runs (98 atoms): 426 to 1,079 s each on 16 vCPUs (AMD EPYC, Intel Xeon)."]}